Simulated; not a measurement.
{"material": "amorphous Si₉₃Ti₇ oxide", "family": "silicate glasses and oxynitrides", "design": {"base": "Si", "second": "Ti", "second_percent": 7, "third": null, "third_percent": 0, "fourth": null, "fourth_percent": 0, "nitrogen": 0}, "nominal_atomic_percent": {"O": 66.67, "Si": 31.0, "Ti": 2.33}, "method": "One cell of this glass, which learned potentials quenched from the melt and DFT then relaxed. One cell's values scatter about the glass's. Springs kept the hot anions from pairing. So fast a quench leaves more disorder than a real glass has, and the composition may really crystallise or unmix. VASP then calculated the cells in r²SCAN+rVV10 at one k-point, without spin. A cell counts as relaxed if no force is over 0.15 eV/Å. A learned potential proposes how the ions follow a strain or a field, and directions in which it slides are pinned. That can leave one cell's modulus a fifth too high. The moduli are Voigt's averages, an upper bound. Neighbours are counted within 1.32 times the cation's usual distance to its three nearest anions, and their means are over the cations. The mean bond length averages each kind of bond's median. The formation energy is from the elements' crystals and molecules, whose runs had their own cutoff and k-meshes, with no correction. The electrons' responses are plain r²SCAN's. The spectrum is of independent electrons on a finer mesh, with the empty bands raised by HSE06's shift. Tauc's line is fitted where α is 30,000 to 100,000 per cm, and no gap is given where it ends well below the cells' lowest transitions. The index is at 633 nm, from ε∞ in a finite field, with that spectrum's dispersion.", "check_against_measurements": {"summary": "Against measurements on dense films and bulk glasses of oxides and oxynitrides, this method's mean error, and its root-mean-square error in a change, were: density 1% low and 5% (45 cases); Young's modulus 18% low and 21% (29 cases); index 1% high and 3% (34 cases); dielectric constant κ 3% low and 37% (76 cases); Tauc gap 13% low and 23% (31 cases, and 1 with no value). Over amorphous materials of all sorts, they were 1% high and 2% for 50 bond lengths, and 1% high and 13% for 53 coordination numbers. No formation energy or thermal conductivity was compared.", "properties": {"density": {"bar": "met", "least_change_taken_as_resolved": "12%"}, "Young's modulus": {"bar": "missed, with an error in a change of 21% (23% among films), against a bar of 11% and 64% for predicting no change", "least_change_taken_as_resolved": "26%"}, "refractive index": {"bar": "missed, with an error in a change of 4.1% among films, against a bar of 3.5% and 19% for predicting no change", "least_change_taken_as_resolved": "7%"}, "dielectric constant κ": {"bar": "missed, with an error in a change of 37% (45% among films), against a bar of 15% and 90% for predicting no change", "least_change_taken_as_resolved": "57%"}, "Tauc gap": {"bar": "missed, with an error in a change of 23%, against a bar of 9% and 39% for predicting no change", "least_change_taken_as_resolved": "26%"}, "mean bond length": {"bar": "missed, with an error in a change of 2.7% among films, against a bar of 2% and 22% for predicting no change", "least_change_taken_as_resolved": "4%"}, "mean coordination number": {"bar": "missed, with an error in a change of 13% (15% among films), against a bar of 10% and 69% for predicting no change", "least_change_taken_as_resolved": "17%"}}}, "atoms_in_the_cell": {"O": 66, "Si": 31, "Ti": 2}, "density_g_per_cm3": 2.177, "youngs_modulus_gpa": 61.986, "mean_coordination": 4.03, "mean_bond_length_angstrom": 1.632, "formation_energy_ev_per_atom": -2.992, "static_dielectric_constant": 3.898, "refractive_index": 1.473, "bulk_modulus_gpa": 40.488, "shear_modulus_gpa": 24.897, "electronic_dielectric_constant": 2.144, "hse06_gap_between_levels_at_gamma_ev": 5.526, "failures": [], "structure_from_the_learned_potential": {"cubic_cell_side_angstrom": 11.565, "positions_angstrom": {"O": [[1.295, 5.313, 7.04], [9.188, 2.517, 4.239], [2.526, 9.261, 5.706], [0.617, 2.596, 10.719], [3.27, 4.266, 5.541], [7.038, 0.501, 10.582], [2.713, 8.265, 3.21], [6.185, 7.236, 11.274], [8.052, 0.043, 3.914], [8.755, 11.446, 0.912], [6.01, 4.646, 6.666], [2.73, 10.355, 10.665], [2.326, 4.364, 3.117], [6.657, 10.667, 8.391], [5.226, 8.891, 9.529], [0.199, 9.684, 9.902], [7.372, 1.568, 8.253], [0.764, 8.572, 1.202], [2.687, 6.747, 5.271], [5.792, 4.731, 11.157], [2.253, 0.088, 6.69], [5.256, 3.527, 1.679], [2.843, 0.022, 4.128], [10.275, 2.077, 1.063], [2.49, 1.879, 9.084], [3.816, 5.902, 7.479], [2.149, 9.396, 8.284], [4.751, 9.319, 0.468], [0.261, 0.203, 5.036], [10.128, 4.119, 11.085], [1.608, 6.263, 1.229], [10.837, 4.172, 5.937], [3.16, 4.472, 0.555], [6.851, 6.712, 5.17], [9.289, 2.397, 6.829], [4.249, 0.314, 0.906], [6.185, 8.34, 7.126], [1.836, 2.261, 4.985], [9.892, 9.98, 4.716], [0.051, 0.624, 9.161], [11.275, 11.445, 0.155], [5.943, 5.892, 8.925], [11.113, 6.743, 11.098], [10.623, 5.255, 8.465], [8.512, 11.365, 6.482], [1.964, 1.708, 2.017], [10.616, 0.062, 2.731], [4.494, 3.592, 8.517], [6.041, 4.456, 4.065], [7.34, 9.329, 5.037], [7.303, 9.57, 11.183], [0.592, 9.675, 3.506], [8.181, 5.876, 10.273], [1.882, 7.825, 10.528], [4.151, 2.516, 3.724], [2.55, 10.365, 1.732], [9.381, 10.866, 10.012], [8.325, 4.608, 5.483], [6.749, 2.107, 3.069], [0.513, 3.989, 1.315], [0.39, 3.023, 8.075], [7.091, 1.778, 5.616], [4.915, 0.993, 8.982], [4.382, 10.204, 7.311], [4.838, 8.331, 4.807], [4.329, 2.59, 10.9]], "Si": [[10.995, 11.068, 10.167], [0.886, 2.024, 9.239], [5.07, 4.984, 7.927], [11.108, 10.773, 3.996], [2.721, 5.563, 6.342], [9.439, 3.442, 5.588], [1.639, 9.177, 2.417], [0.924, 7.301, 0.198], [1.924, 4.715, 1.572], [1.778, 9.306, 9.847], [5.887, 8.786, 11.014], [3.619, 10.481, 0.455], [6.802, 5.109, 5.352], [8.076, 1.332, 6.846], [2.808, 3.357, 4.3], [4.022, 2.286, 9.357], [4.621, 3.859, 0.263], [3.22, 8.168, 4.745], [11.186, 3.155, 0.288], [1.815, 0.639, 5.205], [5.576, 3.199, 3.182], [6.451, 0.549, 9.083], [5.595, 9.494, 8.083], [2.802, 10.157, 7.016], [8.418, 10.526, 5.076], [7.812, 1.615, 4.152], [6.565, 5.925, 10.413], [8.123, 10.962, 11.071], [10.236, 0.476, 1.246], [6.291, 8.185, 5.513], [11.55, 4.436, 7.393]], "Ti": [[9.99, 5.618, 10.161], [3.23, 0.791, 2.463]]}}, "structure_relaxed_by_dft": {"cubic_cell_side_angstrom": 11.554, "positions_angstrom": {"O": [[1.304, 5.302, 7.052], [9.193, 2.5, 4.226], [2.517, 9.266, 5.691], [0.62, 2.585, 10.713], [3.268, 4.267, 5.536], [7.019, 0.503, 10.578], [2.716, 8.266, 3.196], [6.161, 7.224, 11.269], [8.026, 0.034, 3.908], [8.742, 11.441, 0.924], [6.015, 4.627, 6.664], [2.718, 10.356, 10.652], [2.353, 4.361, 3.102], [6.659, 10.653, 8.386], [5.208, 8.896, 9.529], [0.198, 9.663, 9.899], [7.363, 1.574, 8.248], [0.77, 8.573, 1.185], [2.661, 6.746, 5.263], [5.817, 4.705, 11.171], [2.264, 0.107, 6.687], [5.202, 3.504, 1.691], [2.832, 0.026, 4.12], [10.27, 2.079, 1.066], [2.482, 1.866, 9.074], [3.826, 5.912, 7.459], [2.151, 9.396, 8.27], [4.73, 9.31, 0.48], [0.261, 0.196, 5.046], [10.131, 4.122, 11.061], [1.622, 6.264, 1.223], [10.842, 4.164, 5.924], [3.155, 4.47, 0.521], [6.834, 6.697, 5.167], [9.285, 2.394, 6.818], [4.239, 0.329, 0.892], [6.175, 8.319, 7.131], [1.825, 2.269, 4.979], [9.877, 9.969, 4.715], [0.046, 0.613, 9.156], [11.264, 11.425, 0.166], [5.928, 5.873, 8.933], [11.114, 6.737, 11.074], [10.605, 5.247, 8.452], [8.488, 11.356, 6.474], [2.002, 1.746, 2.036], [10.607, 0.078, 2.743], [4.469, 3.587, 8.495], [6.034, 4.448, 4.058], [7.319, 9.315, 5.038], [7.283, 9.562, 11.186], [0.587, 9.668, 3.494], [8.177, 5.885, 10.271], [1.903, 7.816, 10.513], [4.158, 2.499, 3.752], [2.548, 10.372, 1.732], [9.362, 10.857, 10.014], [8.324, 4.595, 5.465], [6.746, 2.101, 3.051], [0.521, 3.991, 1.314], [0.383, 3.012, 8.069], [7.085, 1.788, 5.602], [4.905, 0.983, 8.957], [4.386, 10.197, 7.292], [4.824, 8.319, 4.811], [4.339, 2.579, 10.876]], "Si": [[10.98, 11.047, 10.165], [0.88, 2.012, 9.231], [5.067, 4.976, 7.917], [11.095, 10.762, 4.0], [2.718, 5.563, 6.336], [9.444, 3.434, 5.571], [1.638, 9.179, 2.407], [0.935, 7.296, 0.189], [1.936, 4.714, 1.56], [1.78, 9.296, 9.831], [5.867, 8.775, 11.014], [3.607, 10.482, 0.452], [6.801, 5.095, 5.347], [8.064, 1.336, 6.839], [2.81, 3.353, 4.294], [4.013, 2.277, 9.335], [4.619, 3.845, 0.255], [3.206, 8.163, 4.737], [11.182, 3.156, 0.288], [1.811, 0.648, 5.205], [5.57, 3.187, 3.183], [6.443, 0.549, 9.074], [5.59, 9.484, 8.079], [2.804, 10.157, 7.003], [8.4, 10.509, 5.071], [7.809, 1.61, 4.137], [6.56, 5.912, 10.415], [8.105, 10.955, 11.074], [10.226, 0.478, 1.254], [6.277, 8.167, 5.516], [11.541, 4.426, 7.388]], "Ti": [[9.981, 5.62, 10.144], [3.26, 0.797, 2.469]]}}, "run_times": ["melt and quench on the learned potential PET-MAD-S 1.6 (with VASP's single points, to correct its pressure), 6 runs (99 to 102 atoms): 4,328 to 8,093 s each on 4 vCPUs (AMD EPYC).", "r²SCAN+rVV10 relaxation in VASP, 6 runs (99 to 102 atoms): 255 to 990 s each on 16 vCPUs (AMD EPYC, Intel Xeon).", "r²SCAN response to a field in VASP, 4 runs (99 to 102 atoms): 1,385 to 2,159 s each on 16 vCPUs (AMD EPYC).", "r²SCAN+rVV10 force constants in VASP, 4 runs (99 to 102 atoms): 479 to 1,034 s each on 16 vCPUs (AMD EPYC, Intel Xeon).", "r²SCAN+rVV10 elastic constants in VASP, 6 runs (99 to 102 atoms): 635 to 1,922 s each on 16 vCPUs (AMD EPYC, Intel Xeon).", "HSE06 levels in VASP, 4 runs (99 to 102 atoms): 116 to 192 s each on 16 vCPUs (AMD EPYC, Intel Xeon).", "r²SCAN optical spectrum in VASP, 4 runs (99 to 102 atoms): 381 to 863 s each on 16 vCPUs (AMD EPYC, Intel Xeon).", "r²SCAN response to a field in VASP (again, by damped steps, as the Born charges had missed their sum rule), 3 runs (99 to 102 atoms): 1,153 to 2,859 s each on 16 vCPUs (AMD EPYC, Intel Xeon)."]}